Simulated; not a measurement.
{"series": "Exchange of Cl in IrCl(CO)2 with a co-reactant, in the gas", "what_changes": "the co-reactant", "about": "These values are gathered from the members' own records, and the series may have further members that aren't given here. A pair of members is compared in the methods that have both. The methods disagree on it if two put it in opposite orders, each by more than any stated margin, and it's otherwise too close to tell if one is within that margin. Signs are counted likewise. A percentage is null where the mean size is within the margin. Agreement between methods doesn't show that they're right.", "quantities": [{"quantity": "the reaction's enthalpy at 298 K, in kJ/mol", "methods_and_checks": ["Single points, in Gaussian bases, on PBE0-D3(BJ) structures, with shared vibrational and spin–orbit terms. CCSD(T) is in a triple-zeta basis, with MP2's correction to quadruple zeta. A member may never have been made. The check that follows covers only the members that are marked as within it. On 30 measured exchange enthalpies (nearly all the mean, per ligand, of replacing all of a centre's halides, methyls or hydrides with HF or water), ωB97M-V is off by a mean of 5 kJ/mol (11%), and passes the marks that were set beforehand."], "members": [{"member": "H2, which leaves H on the centre and gives H–Cl", "ωB97M-V": 101.0, "PBE0-D3(BJ)": 104.1, "r²SCAN-D4": 114.4, "ωB97M(2)": 110.6, "CCSD(T)": 102.8}, {"member": "SiH4, which leaves H on the centre and gives SiH3–Cl", "ωB97M-V": 27.2, "PBE0-D3(BJ)": 32.3, "r²SCAN-D4": 37.0, "ωB97M(2)": 38.6, "CCSD(T)": 30.2}, {"member": "NH3, which leaves NH2 on the centre and gives H–Cl", "ωB97M-V": 55.5, "PBE0-D3(BJ)": 53.6, "r²SCAN-D4": 52.3, "ωB97M(2)": 52.9, "CCSD(T)": 49.5}], "agreement": {"margin": 4.0, "all methods": {"on_each_member's_sign": {"agree": 3, "disagree": 0}, "on_each_pair's_order": {"agree": 3, "disagree": 0}}, "PBE0-D3(BJ) against ωB97M-V": {"on_each_member's_sign": {"agree": 3, "disagree": 0}, "on_each_pair's_order": {"agree": 3, "disagree": 0}, "mean_difference": 2.1, "mean_absolute_difference_as_percent_of_the_mean_size": 5.5, "mean_absolute_difference_in_changes_between_members_as_percent_of_their_mean_size": 9.5}, "r²SCAN-D4 against ωB97M-V": {"on_each_member's_sign": {"agree": 3, "disagree": 0}, "on_each_pair's_order": {"agree": 3, "disagree": 0}, "mean_difference": 6.67, "mean_absolute_difference_as_percent_of_the_mean_size": 14.4, "mean_absolute_difference_in_changes_between_members_as_percent_of_their_mean_size": 22.5}, "ωB97M(2) against ωB97M-V": {"on_each_member's_sign": {"agree": 3, "disagree": 0}, "on_each_pair's_order": {"agree": 3, "disagree": 0}, "mean_difference": 6.13, "mean_absolute_difference_as_percent_of_the_mean_size": 12.8, "mean_absolute_difference_in_changes_between_members_as_percent_of_their_mean_size": 19.0}, "CCSD(T) against ωB97M-V": {"on_each_member's_sign": {"agree": 3, "disagree": 0}, "on_each_pair's_order": {"agree": 3, "disagree": 0}, "mean_difference": -0.4, "mean_absolute_difference_as_percent_of_the_mean_size": 5.9, "mean_absolute_difference_in_changes_between_members_as_percent_of_their_mean_size": 12.2}}}, {"quantity": "the saddle point's enthalpy over the separate reactants at 298 K, in kJ/mol", "methods_and_checks": ["Single points, in Gaussian bases, on PBE0-D3(BJ) structures, with shared vibrational and spin–orbit terms. CCSD(T) is in a triple-zeta basis, with MP2's correction to quadruple zeta. A member may never have been made. The check that follows covers only the members that are marked as within it. A check on 9 measured activation energies (of β-hydride elimination from alkyls of B, Al and Ga, and of the decay of SiH4, Si2H6 and GeH4) missed its marks, as only 5 gave a saddle in PBE0. With ωB97M-V added for such saddles, 9 of the same cases give one, and ωB97M-V is off by a mean of 10 kJ/mol (6.3%), and most on Si2H6, whose saddle lies under its products. Its changes between like molecules are 83% off, and too few are clear for a verdict. Any complex of the two reactants isn't calculated here. Where a Lewis acid meets a base such as NH3 or H2O, the barrier from their complex can be higher by 100 kJ/mol or more."], "members": [{"member": "H2, which leaves H on the centre and gives H–Cl", "note": "In enthalpy the saddle lies below the separate products, so parting those takes more than this barrier. Oxidative addition followed by reductive elimination, a common path on a centre with d electrons to spare, wasn't searched.", "ωB97M-V": 33.1, "PBE0-D3(BJ)": 37.1, "r²SCAN-D4": 48.1, "ωB97M(2)": 35.7, "CCSD(T)": 41.2}, {"member": "NH3, which leaves NH2 on the centre and gives H–Cl", "note": "In enthalpy the saddle lies below the separate products, so parting those takes more than this barrier. ", "ωB97M-V": 49.8, "PBE0-D3(BJ)": 43.9, "r²SCAN-D4": 41.6, "ωB97M(2)": 48.5, "CCSD(T)": 47.0}], "agreement": {"margin": 4.0, "all methods": {"on_each_member's_sign": {"agree": 2, "disagree": 0}, "on_each_pair's_order": {"agree": 0, "disagree": 1}}, "PBE0-D3(BJ) against ωB97M-V": {"on_each_member's_sign": {"agree": 2, "disagree": 0}, "on_each_pair's_order": {"agree": 1, "disagree": 0}, "mean_difference": -0.95, "mean_absolute_difference_as_percent_of_the_mean_size": 11.9, "mean_absolute_difference_in_changes_between_members_as_percent_of_their_mean_size": 59.3}, "r²SCAN-D4 against ωB97M-V": {"on_each_member's_sign": {"agree": 2, "disagree": 0}, "on_each_pair's_order": {"agree": 0, "disagree": 1}, "mean_difference": 3.4, "mean_absolute_difference_as_percent_of_the_mean_size": 28.0, "mean_absolute_difference_in_changes_between_members_as_percent_of_their_mean_size": 138.9}, "ωB97M(2) against ωB97M-V": {"on_each_member's_sign": {"agree": 2, "disagree": 0}, "on_each_pair's_order": {"agree": 1, "disagree": 0}, "mean_difference": 0.65, "mean_absolute_difference_as_percent_of_the_mean_size": 4.7, "mean_absolute_difference_in_changes_between_members_as_percent_of_their_mean_size": 23.4}, "CCSD(T) against ωB97M-V": {"on_each_member's_sign": {"agree": 2, "disagree": 0}, "on_each_pair's_order": {"agree": 1, "disagree": 0}, "mean_difference": 2.65, "mean_absolute_difference_as_percent_of_the_mean_size": 13.1, "mean_absolute_difference_in_changes_between_members_as_percent_of_their_mean_size": 65.3}}}]}